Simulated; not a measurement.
{"formula": "SrCa3Cu2", "space_group": "C2/m", "property": "orbital make-up of the electronic states", "method": {"name": "r²SCAN, with Löwdin's projections of the states", "program": "our DFT code", "known_error": "In our tests on 61 crystals, our DFT code and VASP agreed within 0.05 eV on a centre and 1 point on a share nine times in ten, but another choice of orbitals often changes a share by 10 to 60% of itself, and typically moves a centre by 0.1 eV, or by 0.3 for an early metal's d and 0.7 for a metal's p."}, "notes": ["Our DFT code projects the states on free atoms' orbitals, made orthogonal by Löwdin's method, and our own script averages over energy, so counts and shares are approximate.", "A shell's centre is the mean energy of the middle 80% of its filled states, over all its element's atoms, and its marks are the means around their 10% and 90% points. Its count includes its share of the bonds, so a formally empty shell has one too.", "Energies are from the Fermi level, and states are counted down to −12 eV. A shell may have gaps between its marks, so its centre is a mean and needn't be a level. Weight in a distant band can pull a mark far out, and the centre too.", "Densities of states are of both spins, and are converged to about 5%, except beside narrow peaks and in dips. Those at the Fermi level are averaged over about 0.1 eV, so beside a steep edge they take in its tail.", "The empty d shells of Sr and Ca are projected on for the shares, and not for the counts.", "The d shells of Sr and Ca are wide enough to take in part of the neighbours' states, so their weight at the Fermi level can be too high."], "caution": "Some of these results are doubtful; see the notes after them.", "values": {"filled_shells": {"Cu 3d": {"electrons_per_atom": 9.9, "centre_eV": -3.06, "lower_mark_eV": -3.6, "upper_mark_eV": -2.4}}, "states_at_the_fermi_level_per_eV_per_atom": 0.74, "mean_states_per_eV_per_atom_in_ranges_from_the_fermi_level": {"−1.5 to 0 eV": 0.52, "−0.3 to 0 eV": 0.68, "0 to 0.3 eV": 0.82, "0 to 1.5 eV": 1.1}, "shares_at_the_fermi_level_percent": {"Ca 3d": 38, "Sr 4d": 19, "Cu 3d": 3, "the rest": 40}, "states_at_the_fermi_level_per_eV_per_atom_of_its_element": {"Sr 4d": 0.86, "Ca 3d": 0.57, "Cu 3d": 0.056}}, "structure": {"cell": {"a": 17.603, "b": 4.211, "c": 12.569, "beta": 123.58}, "sites": [["Sr", "4i", 0.154, 0, 0.2421], ["Ca", "4i", 0.156, 0, 0.7517], ["Ca", "4i", 0.4117, 0, 0.0633], ["Ca", "4i", 0.4128, 0, 0.5527], ["Cu", "4i", 0.2348, 0, 0.5362], ["Cu", "4i", 0.2355, 0, 0.0378]], "relaxed_in": "r²SCAN", "starting_structure": "a calculated one from the Alexandria database"}, "ground_state": {"method": "r²SCAN", "program": "our DFT code", "energy_above_hull_meV_per_atom": 16, "magnetic_order": "none"}, "notes_on_the_results": {"notes": ["Within 1.5 eV of the Fermi level the density of states, per eV and atom and averaged over about 0.1 eV, is highest (1.30) at +1.00 eV. Within 1.5 eV of the Fermi level it is lowest (0.45) at −1.00 eV.", "The rest of the states lies in shells that aren't named, such as most elements' outer s, or in no orbital, as between the atoms. At the Fermi level it is so large that the named shells are a poor description. Most metals' empty p shells aren't projected on, so their neighbours' counts and shares take in part of that weight."]}, "run_times": {"this_property": ["Our DFT code, r²SCAN single point with density of states, 2 runs (12 atoms, 9×9×9 k-mesh, 17×17×17 k-mesh for the density of states): 4.6 to 4.7 min each on 16 vCPUs (AMD EPYC).", "Of these, the runs added for the analysis of the shells (methods run: r²SCAN) used 74 vCPU-minutes.", "Of these, the runs added for the analysis of the Fermi level (methods run: r²SCAN) used 73 vCPU-minutes.", "A calculation may also rest on runs that weren't added for it."]}}